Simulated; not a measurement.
{"formula": "BaRh2Si9", "space_group": "C2/c", "property": "Seebeck coefficient against doping and temperature", "of": {"carriers": "holes"}, "method": {"name": "Boltzmann equation at a constant relaxation time, on HSE06's bands with spin–orbit coupling, as our own script fitted them to its levels and r²SCAN's", "program": "The DFT code and BoltzTraP2 26.3.1", "known_error": "In our tests on five undoped semimetals at 300 K, it had the wrong sign in two, and missed the measured coefficients by 8 to 79 μV/K, while it gave another, Fe₂VAl, a false gap of about 1 eV. In later tests with the DFT code on ScAs and WSi₂, whose bands overlap by over 1 eV, it had the right signs, and missed their small coefficients by up to 7 μV/K. In our tests on 16 doped crystals with gaps under 1 eV in r²SCAN, it missed 66 measured coefficients by 20 μV/K in the median, and nine in ten by under 70. Our checks add no k-points between the lines that a note describes, so a value can occasionally be off by several times what they show, above all where many bands cross near an edge, as in a supercell."}, "notes": ["In an intermetallic compound of a transition metal, HSE06 can make the gap far too wide.", "Each mass is that of one parabolic band with as many holes and the same conductivity or Seebeck coefficient. Those are of the holes alone, and count the undoped crystal's own among them.", "The values without an axis are for grains of all orientations side by side. In so low a symmetry the axes are the conductivity's principal ones, which are found anew at each doping and temperature.", "While one sign of carrier conducts, the coefficient depends on how the relaxation time changes with energy, and not on its length. The second set of values has scattering in proportion to the density of states, which in doped crystals missed measurements by more, nearly always falling short, and sometimes had the wrong sign.", "The highest power factor is sought among the dopings of 10¹⁷ to 10²¹ per cm³ that give the coefficient the carriers' own sign, and leave the Fermi level within 0.5 eV of the gap.", "Doping only moves the Fermi level in the static crystal's bands, which is crude at 10²¹ per cm³. Phonon drag and polarons are left out, and whether the crystal can be so doped or so heated isn't calculated.", "The remaining notes are on the crystal's structure and ground state.", "In an intermetallic compound, boride, carbide or silicide of a transition metal, the gap in r²SCAN can be too wide as well as too narrow."], "caution": "Some of these results are doubtful; see the notes after them.", "values": {"net_doping_per_cm3": [1e+18, 1e+19, 1e+20, 1e+21], "seebeck_coefficient_microvolt_per_K": {"300 K": [498, 310, 164, 52], "600 K": [188, 374, 255, 95], "900 K": [95, 155, 279, 129]}, "seebeck_coefficient_with_scattering_by_density_of_states_microvolt_per_K": {"300 K": [391, 202, 60, 13], "600 K": [56, 247, 149, 36], "900 K": [-59, -10, 165, 64]}, "seebeck_coefficient_by_axis_microvolt_per_K": {"best conducting": {"300 K": [502, 313, 165, 43], "600 K": [363, 406, 249, 80], "900 K": [290, 311, 284, 110]}, "second": {"300 K": [480, 292, 154, 73], "600 K": [-199, 228, 269, 145], "900 K": [-176, -123, 245, 179]}, "third": {"300 K": [488, 304, 163, 92], "600 K": [71, 329, 287, 127], "900 K": [-16, 55, 288, 161]}}, "conductivity_over_relaxation_time_1e18_per_ohm_m_s": {"300 K": [0.075, 0.73, 6.4, 48], "600 K": [0.34, 0.66, 5.4, 41], "900 K": [1.7, 1.8, 4.7, 35]}, "conductivity_over_relaxation_time_by_axis_1e18_per_ohm_m_s": {"best conducting": {"300 K": [0.17, 1.7, 15, 110], "600 K": [0.63, 1.5, 13, 89], "900 K": [2.7, 3.1, 10, 72]}, "second": {"300 K": [0.028, 0.27, 2.1, 17], "600 K": [0.24, 0.26, 1.9, 17], "900 K": [1.6, 1.4, 2.0, 17]}, "third": {"300 K": [0.021, 0.21, 1.8, 16], "600 K": [0.14, 0.24, 1.7, 16], "900 K": [0.84, 0.84, 1.8, 15]}}, "undoped_seebeck_coefficient_microvolt_per_K": {"300 K": 216, "600 K": 133, "900 K": 88}, "undoped_seebeck_coefficient_with_scattering_by_density_of_states_microvolt_per_K": {"300 K": null, "600 K": 9, "900 K": -64}, "undoped_seebeck_coefficient_by_axis_microvolt_per_K": {"best conducting": {"300 K": 434, "600 K": 335, "900 K": 287}, "second": {"300 K": -359, "600 K": -245, "900 K": -182}, "third": {"300 K": 134, "600 K": 9, "900 K": -24}}, "undoped_conductivity_over_relaxation_time_1e18_per_ohm_m_s": {"300 K": 0.0044, "600 K": 0.33, "900 K": 1.7}, "undoped_conductivity_over_relaxation_time_by_axis_1e18_per_ohm_m_s": {"best conducting": {"300 K": 0.0084, "600 K": 0.57, "900 K": 2.6}, "second": {"300 K": 0.0029, "600 K": 0.26, "900 K": 1.6}, "third": {"300 K": 0.0017, "600 K": 0.14, "900 K": 0.84}}, "undoped_carriers_of_each_sign_per_cm3": {"300 K": 3.7e+16, "600 K": 3.4e+18, "900 K": 2.1e+19}, "fermi_level_below_the_valence_band_top_eV": {"300 K": [-0.08, -0.01, 0.07, 0.21], "600 K": [-0.16, -0.11, 0.01, 0.19], "900 K": [-0.19, -0.17, -0.06, 0.16]}, "conductivity_mass_in_electron_masses": {"300 K": [0.38, 0.39, 0.44, 0.59], "600 K": [0.5, 0.5, 0.52, 0.69], "900 K": [0.63, 0.63, 0.65, 0.81]}, "seebeck_mass_in_electron_masses": {"300 K": [1.0, 1.1, 1.5, 1.8], "600 K": [1.6, 1.6, 1.7, 1.7], "900 K": [1.7, 1.7, 1.7, 1.6]}, "highest_power_factor_over_relaxation_time_1e10_W_per_m_K2_s": {"300 K": 22, "600 K": 47, "900 K": 63}, "doping_at_that_power_factor_per_cm3": {"300 K": 3e+20, "600 K": 4e+20, "900 K": 6e+20}, "seebeck_coefficient_at_that_power_factor_microvolt_per_K": {"300 K": 111, "600 K": 156, "900 K": 170}, "gap_of_these_bands_eV": 0.33}, "structure": {"cell": {"a": 6.235, "b": 21.366, "c": 6.249, "beta": 90.36}, "sites": [["Ba", "4e", 0, 0.1869, 0.25], ["Rh", "4e", 0, 0.569, 0.25], ["Rh", "4e", 0, 0.9318, 0.25], ["Si", "4e", 0, 0.7504, 0.25], ["Si", "8f", 0.0006, 0.3402, 0.5248], ["Si", "8f", 0.1264, 0.0435, 0.1113], ["Si", "8f", 0.128, 0.4555, 0.3889], ["Si", "8f", 0.2267, 0.159, 0.7528]], "relaxed_in": "r²SCAN", "starting_structure": "a calculated one from the Materials Project"}, "ground_state": {"method": "r²SCAN", "program": "dft", "energy_above_hull_meV_per_atom": 11, "magnetic_order": "none"}, "notes_on_the_results": {"notes": ["The bands are r²SCAN's, corrected by a fit to HSE06's own levels at 36 k-points. Near the edges the fit misses a point that is left out of it by about 6 meV, on average.", "The bands have a gap of 0.33 eV, against a gap of 0.14 eV in r²SCAN with spin–orbit coupling. HSE06 was made self-consistent on a thin k-mesh, which can widen a narrow gap by about 0.05 eV.", "Within 0.3 eV of their top, the valence bands have maxima at a point near k = (0.07, 0, 0.3) (2 valleys), at a point near k = (0.33, 0, −0.37) (2 valleys, 0.07 eV lower), at a point near k = (0.12, 0.02, 0.45) (2 valleys, 0.13 eV lower), at a point near k = (0.1, 1, 0.15) (2 valleys, 0.18 eV lower) and further off at other points. Here k is in the reciprocal axes of the conventional cell. Valleys with a barrier of under 15 meV between them count as one. Where two bands cross, the interpolation can make the crossing look like a valley.", "The sums count the calculated bands' states within 1.2 eV of the band edges, with BoltzTraP2's limit on the Fermi function's argument (fd._FD_XMAX) set to 60. For the second set, our script finds the mean squared velocity at each energy in bins of 0.005 meV, on up to eight randomly shifted k-meshes.", "BoltzTraP2 interpolated the bands from 2,269 k-points that symmetry leaves distinct, and misses further points near the edges by about 1 meV. The crystal's lattice planes lie up to 10.7 Å apart, so each k-point near a band edge was put on a line of 16 across the zone, at right angles to those planes. As a check, the sums were repeated with lines of half as many, and with a Fourier series that is smoother from one line to the next, each time with other random shifts. That changes the given tables of Seebeck coefficients and conductivities by 5% or less, with a coefficient's size taken as at least 86 μV/K and at most 500. Any that it changes by over 5%, or doesn't give, is null, as is an axis's coefficient wherever its conductivity is. So is any mass or power factor that rests on one, or itself changes by over 10%, or whose best doping isn't settled.", "The undoped crystal's own electrons and holes change the coefficient by 10 μV/K or more up to 10¹⁹ per cm³ at 600 K and up to 10²⁰ at 900 K, and the second set's often at heavier doping and lower temperature too. Those values hang on the gap, and on giving electrons and holes the same relaxation time.", "The undoped values hang on the gap, and the coefficient above all on the assumption that electrons and holes have the same relaxation time. At 900 K the two sets disagree even in its sign, so the bands alone don't settle it. At 300 K they hold only for a perfect crystal, since a real one's defects can outnumber so few carriers."]}, "run_times": {"this_property": ["r²SCAN+SOC single point with band energies, 10 runs (24 atoms, 48 k-points): from 23 s (bands at 4 k-points) to 85 s (bands at 86 k-points) on 16 vCPUs (AMD EPYC), summing to 9.3 min.", "Gaussian-process model of a hybrid's correction to the bands, 3 runs: 2 s each on 4 vCPUs (AMD EPYC), summing to 6 s.", "HSE06+SOC single point with band energies, 3 runs (24 atoms, 10 k-points, light settings): from 78 s (bands at 9 k-points) to 94 s (bands at 12 k-points) on 32 vCPUs (AMD EPYC), summing to 4.2 min.", "r²SCAN+SOC single point with band energies, 20 runs (24 atoms, 48 k-points): from 80 s (bands at 92 k-points) to 12 min (bands at 91 k-points) on 16 vCPUs (Intel Xeon), summing to 71 min.", "BoltzTraP2, band interpolation and Boltzmann transport, 3 runs (24 atoms, 11 bands): from 15 s (1,165 irreducible k-points) to 38 s (2,269 irreducible k-points) on 4 vCPUs (AMD EPYC), summing to 88 s.", "BoltzTraP2, band interpolation and search for valleys (24 atoms, 11 bands, 441 irreducible k-points): 4 s on 4 vCPUs (AMD EPYC).", "Together these used 24 vCPU-hours."]}}